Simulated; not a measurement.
{"formula": "MgNi3Si6", "space_group": "R-3m", "property": "optical response and colour of a metal", "method": {"name": "r²SCAN", "program": "dft", "known_error": "In our tests on 21 metals, its reflectance near 633 nm missed the measured one by 4 percentage points in the median, but by 19 to 28 in copper, TiN and AuAl₂, and in an earlier test by 38 in VN."}, "notes": ["The spectrum is that of independent particles, without local fields or spin–orbit coupling. The free electrons' damping isn't calculated, but taken as 0.1 eV. The transitions between bands are smeared by 0.1 eV, and their lifetimes, which would smooth peaks and dips, are left out.", "A reflectance is a flat surface's at normal incidence, and the colour is that of its mirror reflection in daylight. They and ε are means over polarisations. The film is free-standing and has that mean ε, and the sunlight is AM1.5G. The sphere is far smaller than the wavelength, and a value for a range is a mean over photon energy. The dip is the lowest clear local minimum from 390 to 750 nm, and its place is only rough.", "The lowest plasmon is taken as the first energy at which ε₁ rises through zero with an ε₂ under 2, or under 5 if that zero is sharp. The strongest peak of energy loss can lie far higher. Over 8 eV ε₁ often grazes zero, so the plasmon can be many eV wide, and another zero could have counted. Its energy hasn't been tested against measurement."], "values": {"unscreened_plasma_energy_of_free_electrons_eV": 5.31, "least_unscreened_plasma_energy_over_polarisations_eV": 4.59, "polarisation_of_plasmon_and_onset": "across c", "lowest_plasmon_eV": 19.21, "interband_onset_eV": null, "reflectance_percent": {"450 nm": 46, "550 nm": 44, "633 nm": 43, "650 nm": 43}, "permittivity_at_633_nm": {"ε1": 7.5, "ε2": 15}, "dip_in_reflectance": {"wavelength_nm": 740, "reflectance_percent": 39}, "interband_ε2": {"0.5 eV": 20, "0.75 eV": 11, "1 eV": 14, "1.25 eV": 16, "1.5 eV": 11, "2 eV": 15, "3 eV": 19, "5 eV": 10}, "colour_CIELAB": {"L*": 73, "a*": -1, "b*": -2, "C*": 2}, "sunlight_absorbed_by_an_opaque_piece_percent": 48, "daylight_through_a_10_nm_film_percent": 28, "width_of_hyperbolic_range_eV": 0.0, "absorption_of_a_small_sphere_in_water_um2_per_um3": {"400 to 700 nm": 11, "700 to 1350 nm": 8.7}, "mean_interband_ε2_from_800_to_2500_nm": 14}, "structure": {"cell": {"a": 3.779, "c": 34.291}, "sites": [["Mg", "3a", 0, 0, 0], ["Ni", "3b", 0, 0, 0.5], ["Ni", "6c", 0, 0, 0.0776], ["Si", "6c", 0, 0, 0.1441], ["Si", "6c", 0, 0, 0.28], ["Si", "6c", 0, 0, 0.4311]], "relaxed_in": "r²SCAN", "starting_structure": "a guess, made by putting other elements into another crystal's structure, and relaxing or resizing it with learned potentials"}, "ground_state": {"method": "r²SCAN", "program": "dft", "energy_above_hull_meV_per_atom": 0, "magnetic_order": "none"}, "notes_on_the_results": {"notes": ["The free electrons' plasma energy is 5.31 eV (5.6 across c and 4.6 along c). The plasmon is given for light polarised across c, where the crystal conducts best. That polarisation's ε₁ first rises through zero at 1.52 eV, but with an ε₂ of 13 that is too damped to count as a plasmon. The lowest zero that is sharp, or has little loss, is the plasmon at 19.21 eV.", "Up to 8 eV, the mean ε₂ of the transitions between bands has local peaks of 19 at 1.2 eV and 19 at 3.1 eV. For light polarised across c, the ε₂ of the transitions between bands is already over 1 at 0.3 eV, the lowest energy that is looked at, so no onset is given. A clear window, in which it stays under 1 just above the plasmon, is looked for only where the plasmon lies under 5 eV.", "Between 0.5 and 5 eV, a small sphere of it in water absorbs with its most prominent peak at 1.50 eV, where its cross-section for each volume is 12 μm² per μm³ and ε is −0.40 + 13i for the polarisation that absorbs most. By 5 eV that cross-section has risen further, to 48. The sphere's plasmon needs ε₁ near −3.5 and a small ε₂.", "From 3.34 eV to 3.84 eV, ε₁ is negative for one polarisation and positive for another, and that is the widest of several such stretches. But to count as hyperbolic it has to be larger in size than ε₂ in both, and no such range is 0.05 eV wide. Within that stretch it comes nearest at 3.56 eV, where ε is −0.52 + 15i across c and 1.2 + 16i along c."]}, "run_times": {"this_property": ["r²SCAN single point with independent-particle optics (10 atoms, 432 k-points, 59 empty bands, k·p interpolation between the k-points): 15 min on 4 vCPUs (AMD EPYC)."]}}